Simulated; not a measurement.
{"formula": "Ca2ScSbO6", "space_group": "P2_1/c", "property": "effective masses", "method": {"name": "r²SCAN without spin–orbit coupling or phonons, as the bare bands' conductivity masses, averaged over each edge's carriers at 300 K", "program": "The DFT code and BoltzTraP2 26.3.1"}, "notes": ["A carrier's mass is the harmonic mean over directions.", "The distance to the next band is the least at one k-point, among the states within 0.1 eV of the edge.", "Coordinates of k are in the reciprocal axes of the conventional cell.", "The remaining notes are on the crystal's structure and ground state.", "The gap in r²SCAN is typically 20 to 30% too narrow, by our tests."], "caution": "Some of these results are doubtful; see the notes after them.", "values": {"electron_mass_mₑ": 0.79, "electron_masses_by_direction_mₑ": {"at 4° from the normal to the ab plane": 0.66, "along b": 0.79, "at 4° from a": 1.0}, "electron_density_of_states_mass_mₑ": 0.81, "effective_density_of_conduction_states_at_300_K_per_cm3": 1.8e+19, "conduction_bottom_at": "Γ", "distance_to_the_next_conduction_band_eV": 0.0, "hole_mass_mₑ": 4.4, "hole_masses_by_direction_mₑ": {"at 16° from the normal to the ab plane": 3.3, "along b": 5.2, "at 16° from a": 5.3}, "hole_density_of_states_mass_mₑ": 7.2, "effective_density_of_valence_states_at_300_K_per_cm3": 4.9e+20, "valence_top_at": "zone-boundary point k = (0.5, 0, 0)", "distance_to_the_next_valence_band_eV": 0.0}, "structure": {"cell": {"a": 5.49, "b": 5.643, "c": 9.582, "beta": 124.95}, "sites": [["Ca", "4e", 0.2624, 0.05, 0.7497], ["Sc", "2a", 0, 0, 0], ["Sb", "2d", 0.5, 0, 0.5], ["O", "4e", 0.1616, 0.0329, 0.2574], ["O", "4e", 0.2581, 0.6972, 0.049], ["O", "4e", 0.3583, 0.2109, 0.0518]], "relaxed_in": "r²SCAN", "starting_structure": "a calculated one from the Materials Project"}, "ground_state": {"method": "r²SCAN", "program": "dft", "energy_above_hull_meV_per_atom": 0, "magnetic_order": "none"}, "notes_on_the_results": {"on_the_method": {"known_error": "We have no test on bands as narrow as its holes', whose masses depend strongly on the functional, and whose real carriers often hop as small polarons, while in our tests the electrons' masses of 12 semiconductors were 8% off HSE06's."}}, "run_times": {"this_property": ["r²SCAN single point with band energies, 5 runs (20 atoms, 36 k-points): from 6 s (bands at 67 k-points) to 35 s (bands at 320 k-points) on 16 vCPUs (AMD EPYC), summing to 96 s.", "r²SCAN single point with band energies (20 atoms, 36 k-points, bands at 23 k-points): 12 s on 4 vCPUs (AMD EPYC).", "BoltzTraP2, band interpolation and Boltzmann transport (20 atoms, 12 bands, 602 irreducible k-points): 30 s on 4 vCPUs (Intel Xeon).", "Together these used 28 vCPU-minutes."]}}